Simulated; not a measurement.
{"formula": "VWMo3", "space_group": "Cmcm", "property": "orbital make-up of the electronic states", "method": {"name": "r²SCAN, with Löwdin's projections of the states", "program": "our DFT code", "known_error": "In our tests on 61 crystals, our DFT code and VASP agreed within 0.05 eV on a centre and 1 point on a share nine times in ten, but another choice of orbitals often changes a share by 10 to 60% of itself, and typically moves a centre by 0.1 eV, or by 0.3 for an early metal's d and 0.7 for a metal's p."}, "notes": ["Our DFT code projects the states on free atoms' orbitals, made orthogonal by Löwdin's method, and our own script averages over energy, so counts and shares are approximate.", "A shell's centre is the mean energy of the middle 80% of its filled states, over all its element's atoms, and its marks are the means around their 10% and 90% points. Its count includes its share of the bonds, so a formally empty shell has one too.", "Energies are from the Fermi level, and states are counted down to −17 eV. A shell may have gaps between its marks, so its centre is a mean and needn't be a level. Weight in a distant band can pull a mark far out, and the centre too.", "Densities of states are of both spins, and are converged to about 5%, except beside narrow peaks and in dips. Those at the Fermi level are averaged over about 0.1 eV, so beside a steep edge they take in its tail.", "The rest of the states lies in shells that aren't named, such as most elements' outer s, or in no orbital, as between the atoms. Most metals' empty p shells aren't projected on, so their neighbours' counts and shares take in part of that weight.", "These states are calculated without spin–orbit coupling, which would split W 5d."], "structure": {"cell": {"a": 4.415, "b": 15.594, "c": 4.415}, "sites": [["V", "4c", 0, 0.2496, 0.25], ["W", "4c", 0, 0.0518, 0.25], ["Mo", "4c", 0, 0.448, 0.25], ["Mo", "4c", 0, 0.652, 0.25], ["Mo", "4c", 0, 0.8481, 0.25]], "relaxed_in": "r²SCAN", "starting_structure": "a calculated one from the Alexandria database"}, "values": {"filled_shells": {"V 3d": {"electrons_per_atom": 3.8, "centre_eV": -1.88, "lower_mark_eV": -3.8, "upper_mark_eV": -0.7}, "W 5d": {"electrons_per_atom": 4.9, "centre_eV": -2.96, "lower_mark_eV": -4.8, "upper_mark_eV": -1.1}, "Mo 4d": {"electrons_per_atom": 5.2, "centre_eV": -2.7, "lower_mark_eV": -4.6, "upper_mark_eV": -1.0}}, "states_at_the_fermi_level_per_eV_per_atom": 0.42, "mean_states_per_eV_per_atom_in_ranges_from_the_fermi_level": {"−1.5 to 0 eV": 0.92, "−0.3 to 0 eV": 0.39, "0 to 0.3 eV": 0.48, "0 to 1.5 eV": 0.77}, "shares_at_the_fermi_level_percent": {"Mo 4d": 43, "V 3d": 25, "W 5d": 13, "the rest": 19}, "states_at_the_fermi_level_per_eV_per_atom_of_its_element": {"V 3d": 0.52, "W 5d": 0.28, "Mo 4d": 0.3}}, "ground_state": {"method": "r²SCAN", "program": "our DFT code", "energy_above_hull_meV_per_atom": 7, "magnetic_order": "none"}, "notes_on_the_results": {"notes": ["Within 1.5 eV of the Fermi level the density of states, per eV and atom and averaged over about 0.1 eV, is highest (1.63) at −1.45 eV. Within 1.5 eV of the Fermi level it is lowest (0.38) at −0.15 eV."]}, "run_times": {"this_property": ["Our DFT code, r²SCAN single point with density of states (10 atoms, 648 k-points, 3,840-point k-mesh for the density of states): 51 s on 16 vCPUs (AMD EPYC)."]}}